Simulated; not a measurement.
{"formula": "ScAg2In", "space_group": "P6_3/mmc", "property": "plasma frequency and Fermi velocity", "method": {"name": "r²SCAN", "program": "The DFT code and BoltzTraP2 26.3.1", "known_error": "In our tests on 28 metals, its plasma frequencies missed the measured ones by 13% in the median and were mostly too high, most of all in the magnets Fe and FeSn, at 1.7 and 2.6 times the measured."}, "notes": ["BoltzTraP2 interpolated the bands from 120 irreducible k-points. The sums over the Fermi surface are at 300 K, without spin–orbit coupling. The plasma frequency is Drude's, unscreened. All electrons are taken to have one mean free path λ, which isn't calculated. Correlations that make electrons heavier are left out."], "values": {"plasma_frequency_eV": 4.08, "rms_fermi_velocity_1e5_m_per_s": 4.51, "resistivity_times_mean_free_path_1e-16_ohm_m2": 14.9, "lowest_plasma_frequency_eV": 3.39, "highest_plasma_frequency_eV": 4.38, "resistivity_times_mean_free_path_along_best_axis_1e-16_ohm_m2": 13.6, "resistivity_times_mean_free_path_along_worst_axis_1e-16_ohm_m2": 18.7}, "structure": {"cell": {"a": 4.655, "c": 8.619}, "sites": [["Sc", "2c", "1/3", "2/3", 0.25], ["Ag", "4f", "1/3", "2/3", 0.5905], ["In", "2a", 0, 0, 0]], "relaxed_in": "r²SCAN", "starting_structure": "a calculated one from the Open Quantum Materials Database"}, "ground_state": {"method": "r²SCAN", "program": "dft", "energy_above_hull_meV_per_atom": 77, "magnetic_order": "none"}, "notes_on_the_results": {"notes": ["The plasma frequency is 4.38 eV in the ab plane and 3.39 along c, with a root mean square of 4.08. On their own k-mesh, these sums have 0.63 states per eV and atom at the Fermi level.", "The resistivity times λ is 13.6 × 10⁻¹⁶ Ω m² in the ab plane and 18.7 along c, with a harmonic mean of 14.9.", "The remaining notes are on the crystal's structure and ground state.", "The crystal lies 77 meV per atom above another structure of this formula, a measured one (COD 1509650) in space group Fm-3m."]}, "run_times": {"this_property": ["r²SCAN single point with band energies, 2 runs (8 atoms, 405 k-points): 20 s (bands at 56 k-points) and 28 s (bands at 120 k-points) on 4 vCPUs (Intel Xeon).", "r²SCAN single point with band energies (8 atoms, 405 k-points, bands at 320 k-points): 15 s on 16 vCPUs (Intel Xeon).", "BoltzTraP2, band interpolation and Boltzmann transport, 2 runs (8 atoms, 7 bands): 7 s (56 irreducible k-points) and 8 s (120 irreducible k-points) on 4 vCPUs (AMD EPYC).", "Together these used 8.2 vCPU-minutes."]}}